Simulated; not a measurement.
{"formula": "Co3PdN", "space_group": "Pm-3m", "property": "band gap", "method": {"name": "HSE06, without phonons or spin–orbit coupling", "program": "dft", "known_error": "In our tests HSE06 left no gap in two magnets that are measured to have one of about 1 eV or more."}, "notes": ["The calculation keeps the crystal's symmetry, so it could miss a gap that needs orbitals or charges to order, or atoms to pair.", "Spin–orbit coupling, which is left out, can open a gap in a partly filled 4d or 5d shell.", "The remaining notes are on the crystal's structure and ground state.", "r²SCAN can give a metal moments that are too large, or that the real one lacks, and can choose the wrong order."], "caution": "Some of these results are doubtful; see the notes after them.", "structure": {"cell": {"a": 3.79}, "sites": [["Co", "3c", 0, 0.5, 0.5], ["Pd", "1a", 0, 0, 0], ["N", "1b", 0.5, 0.5, 0.5]], "relaxed_in": "r²SCAN", "starting_structure": "a calculated one, made by putting other elements into a structure from the Materials Project or the Crystallography Open Database and relaxing it with the learned potential PET-OMat"}, "values": {"band_gap_eV": 0.0}, "ground_state": {"method": "r²SCAN", "program": "dft", "energy_above_hull_meV_per_atom": 0, "band_gap_eV": 0.0, "magnetic_order": "ferromagnetic"}, "notes_on_the_results": {"notes": ["Neither spin has a gap at the Fermi level in HSE06.", "HSE06's state is the lower of two that were found with the d or f orbitals filled differently, by 24 meV per atom."]}, "run_times": {"this_property": ["HSE06 single point with band energies, 2 runs (5 atoms, 256 k-points, bands at 7 k-points, spin-polarised): 2.1 to 12 min each on 16 vCPUs (AMD EPYC).", "PBEsol+U single point, 2 runs (5 atoms, 54 k-points, spin-polarised): 6 s each on 4 vCPUs (AMD EPYC).", "PBEsol+U search for the lowest filling of the orbitals (5 atoms, 54 k-points, spin-polarised, light settings): 64 s on 4 vCPUs (AMD EPYC).", "Together these used 3.9 vCPU-hours."]}}